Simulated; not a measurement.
{"formula": "SrRh6Bi4", "space_group": "P-6m2", "property": "plasma frequency and Fermi velocity", "method": {"name": "r²SCAN", "program": "The DFT code and BoltzTraP2 26.3.1", "known_error": "In our tests on 28 metals, its plasma frequencies missed the measured ones by 13% in the median and were mostly too high, most of all in the magnets Fe and FeSn, at 1.7 and 2.6 times the measured."}, "notes": ["BoltzTraP2 interpolated the bands from 528 irreducible k-points. The sums over the Fermi surface are at 300 K, without spin–orbit coupling. The plasma frequency is Drude's, unscreened. All electrons are taken to have one mean free path λ, which isn't calculated. Correlations that make electrons heavier are left out."], "values": {"plasma_frequency_eV": 2.85, "rms_fermi_velocity_1e5_m_per_s": 3.55, "resistivity_times_mean_free_path_1e-16_ohm_m2": 23.3, "lowest_plasma_frequency_eV": 2.73, "highest_plasma_frequency_eV": 3.07, "resistivity_times_mean_free_path_along_best_axis_1e-16_ohm_m2": 21.5, "resistivity_times_mean_free_path_along_worst_axis_1e-16_ohm_m2": 24.4}, "structure": {"cell": {"a": 7.799, "c": 4.172}, "sites": [["Sr", "1a", 0, 0, 0], ["Rh", "3j", 0.5377, 0.4623, 0], ["Rh", "3k", 0.2046, 0.7954, 0.5], ["Bi", "1c", "1/3", "2/3", 0], ["Bi", "3k", 0.8103, 0.1897, 0.5]], "relaxed_in": "r²SCAN", "starting_structure": "a calculated one from the Alexandria database"}, "ground_state": {"method": "r²SCAN", "program": "dft", "energy_above_hull_meV_per_atom": 62, "magnetic_order": "none"}, "notes_on_the_results": {"notes": ["The plasma frequency is 2.73 eV in the ab plane and 3.07 along c, with a root mean square of 2.85. On their own k-mesh, these sums have 0.49 states per eV and atom at the Fermi level.", "The resistivity times λ is 24.4 × 10⁻¹⁶ Ω m² in the ab plane and 21.5 along c, with a harmonic mean of 23.3."]}, "run_times": {"this_property": ["r²SCAN single point with band energies (11 atoms, 250 k-points, bands at 42 k-points): 32 s on 4 vCPUs (AMD EPYC).", "r²SCAN single point with band energies, 6 runs (11 atoms, 250 k-points): from 14 s (bands at 108 k-points) to 42 s (bands at 320 k-points) on 16 vCPUs (AMD EPYC), summing to 3.3 min.", "BoltzTraP2, band interpolation and Boltzmann transport, 4 runs (11 atoms, 5 bands): from 2 s (42 irreducible k-points) to 4 s (528 irreducible k-points) on 4 vCPUs (AMD EPYC), summing to 12 s.", "Together these used 55 vCPU-minutes."]}}